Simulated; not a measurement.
{"formula": "Y4CuTe2Se", "space_group": "P2/m", "property": "optical response and colour of a metal", "method": {"name": "r²SCAN+rVV10", "program": "dft", "known_error": "In our tests on 21 metals, its reflectance near 633 nm missed the measured one by 4 percentage points in the median, but by 19 to 28 in copper, TiN and AuAl₂, and in an earlier test by 38 in VN."}, "notes": ["The spectrum is that of independent particles, without local fields or spin–orbit coupling. The free electrons' damping isn't calculated, but taken as 0.1 eV. The transitions between bands are smeared by 0.1 eV, and their lifetimes, which would smooth peaks and dips, are left out.", "A reflectance is a flat surface's at normal incidence, and the colour is that of its mirror reflection in daylight. They and ε are means over polarisations. The film is free-standing and has that mean ε, and the sunlight is AM1.5G. The sphere is far smaller than the wavelength, and a value for a range is a mean over photon energy. The dip is the lowest clear local minimum from 390 to 750 nm, and its place is only rough.", "The lowest plasmon is taken as the first energy at which ε₁ rises through zero with an ε₂ under 2, or under 5 if that zero is sharp. The strongest peak of energy loss can lie far higher. Over 8 eV ε₁ often grazes zero, so the plasmon can be many eV wide, and another zero could have counted. Its energy hasn't been tested against measurement."], "structure": {"cell": {"a": 7.359, "b": 4.076, "c": 7.387, "beta": 108.15}, "sites": [["Y", "2m", 0.2498, 0, 0.7775], ["Y", "2n", 0.2284, 0.5, 0.217], ["Cu", "1a", 0, 0, 0], ["Te", "1f", 0, 0.5, 0.5], ["Te", "1g", 0.5, 0, 0.5], ["Se", "1e", 0.5, 0.5, 0]], "relaxed_in": "r²SCAN+rVV10", "starting_structure": "a calculated one from the Alexandria database"}, "values": {"unscreened_plasma_energy_of_free_electrons_eV": 2.61, "least_unscreened_plasma_energy_over_polarisations_eV": 2.21, "polarisation_of_plasmon_and_onset": "in the direction in which the crystal conducts best", "lowest_plasmon_eV": 15.36, "interband_onset_eV": null, "reflectance_percent": {"450 nm": 27, "550 nm": 24, "633 nm": 29, "650 nm": 31}, "permittivity_at_633_nm": {"ε1": 1.6, "ε2": 6.0}, "dip_in_reflectance": {"wavelength_nm": 530, "reflectance_percent": 24}, "interband_ε2": {"0.5 eV": 36, "0.75 eV": 30, "1 eV": 22, "1.25 eV": 14, "1.5 eV": 8.6, "2 eV": 5.8, "3 eV": 7.8, "5 eV": 8.7}, "colour_CIELAB": {"L*": 57, "a*": 7, "b*": -3, "C*": 7}, "sunlight_absorbed_by_an_opaque_piece_percent": 58, "daylight_through_a_10_nm_film_percent": 59, "width_of_hyperbolic_range_eV": 0.0, "absorption_of_a_small_sphere_in_water_um2_per_um3": {"400 to 700 nm": 17, "700 to 1350 nm": 13}, "mean_interband_ε2_from_800_to_2500_nm": 21}, "ground_state": {"method": "r²SCAN+rVV10", "program": "dft", "energy_above_hull_meV_per_atom": 31, "magnetic_order": "none"}, "notes_on_the_results": {"notes": ["The free electrons' plasma energy is 2.61 eV (2.8 at 29° from c, 2.7 along b and 2.2 at 11° from a). The plasmon is given for light polarised in the direction in which the crystal conducts best. That polarisation's ε₁ first rises through zero at 1.61 eV, but with an ε₂ of 7.5 that is too damped to count as a plasmon. The lowest zero that is sharp, or has little loss, is the plasmon at 15.36 eV.", "Up to 8 eV, the mean ε₂ of the transitions between bands has local peaks of 8.5 at 3.2 eV and 8.7 at 5.2 eV. For light polarised in the direction in which the crystal conducts best, the ε₂ of the transitions between bands is already over 1 at 0.3 eV, the lowest energy that is looked at, so no onset is given. A clear window, in which it stays under 1 just above the plasmon, is looked for only where the plasmon lies under 5 eV.", "At 633 nm, depending on the polarisation, the reflectance runs from 26 to 31%, a contrast of 5 points.", "Between 0.5 and 5 eV, a small sphere of it in water absorbs with its most prominent peak at 1.79 eV, where its cross-section for each volume is 23 μm² per μm³ and ε is −2.0 + 5.0i for the polarisation that absorbs most. By 5 eV that cross-section has risen further, to 38. The sphere's plasmon needs ε₁ near −3.5 and a small ε₂.", "From 1.62 eV to 1.91 eV, ε₁ is negative for one polarisation and positive for another, and that is the widest of several such stretches. But to count as hyperbolic it has to be larger in size than ε₂ in both, and no such range is 0.05 eV wide. Within that stretch it comes nearest at 1.82 eV, where ε is −1.5 + 4.8i along b and 2.1 + 7.2i along a."]}, "run_times": {"this_property": ["r²SCAN+rVV10 single point with independent-particle optics (8 atoms, 294 k-points, 147-point k-mesh for the optics, 135 bands, k·p interpolation between the k-points): 35 s on 16 vCPUs (AMD EPYC)."]}}